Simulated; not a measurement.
{"formula": "CaLa2MgO", "space_group": "P4/mmm", "property": "Bader charges", "method": {"name": "r²SCAN+rVV10, with Bader's analysis of the density", "program": "our DFT code", "known_error": "In our tests on over 100 crystals, our DFT code's and VASP's mean charges of an element differed by 0.01 e in the median, and by about 0.3 e at most, in perchlorates, where our DFT code's match a calculation with all the electrons."}, "notes": ["A Bader charge is not an oxidation state: in a salt it's usually smaller, and in an alloy it also counts how the atoms share the space.", "Our own script averages the atoms' charges, and gives any maximum of the density on a bond between two like atoms of a non-metal or metalloid to those atoms.", "Electrons between the atoms, as in an electride, count as an atom's unless the density has a maximum there."], "structure": {"cell": {"a": 5.141, "c": 4.88}, "sites": [["Ca", "1a", 0, 0, 0], ["La", "2e", 0, 0.5, 0.5], ["Mg", "1c", 0.5, 0.5, 0], ["O", "1b", 0, 0, 0.5]], "relaxed_in": "r²SCAN+rVV10", "starting_structure": "a calculated one from the Alexandria database"}, "values": {"mean_charges_e": {"Ca": 1.18, "La": 0.73, "Mg": -1.13, "O": -1.5}, "mean_basin_volumes_Å3": {"Ca": 16.3, "La": 31.1, "Mg": 36.3, "O": 14.2}}, "ground_state": {"method": "r²SCAN+rVV10", "program": "our DFT code", "energy_above_hull_meV_per_atom": 82, "magnetic_order": "none"}, "run_times": {"this_property": ["Our DFT code, r²SCAN+rVV10 single point with Bader charges (5 atoms, 686 k-points): 23 s on 4 vCPUs (Intel Xeon)."]}}